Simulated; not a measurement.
{"formula": "C13H8Br2O", "space_group": "Ccc2", "property": "relaxed structure and formation energy", "method": {"name": "r²SCAN+rVV10", "program": "dft", "known_error": "On molecular and organic crystals with hydrogen in our tests, none with a Hubbard U, it put 14 formation energies 0.1 eV per atom below their measured enthalpies, and made volumes 5% too small, on average. Its competing phases and elements may have used any of our builds. Put on one zero, their energies agreed within 0.13 meV per atom in nine of ten, but about one magnetic run in fifty ended in another state."}, "notes": ["The hull is built from a list of measured and predicted phases of these elements, in the same method. Most of those were relaxed by a learned potential and then loosely by DFT, which in a few left the potential's cell as it was.", "The formation energy leaves out zero-point energy, which matters with so much hydrogen.", "The cohesive energy is relative to free atoms, and not to free molecules.", "An organic compound can lie far above the hull and still keep, since its bonds change only over high barriers.", "The groups are judged by their atoms' distances, and leave out bonds to metals.", "A label such as C1 counts that element's sites, in the structure's order.", "The formation energy is relative to graphite, H₂ molecules, O₂ molecules and solid Br₂.", "Our list of phases has no other structure of this formula, so none was compared.", "In a crystal of molecules, the gap in r²SCAN+rVV10 was typically 35 to 45% narrower than by G₀W₀ in our tests."], "structure": {"cell": {"a": 7.034, "b": 26.557, "c": 5.964}, "sites": [["C", "4c", 0.25, 0.25, 0], ["C", "8d", 0.1663, 0.1486, 0.4367], ["C", "8d", 0.1762, 0.1956, 0.3367], ["C", "8d", 0.1778, 0.3413, 0.0099], ["C", "8d", 0.1859, 0.3885, 0.1079], ["C", "8d", 0.2354, 0.1071, 0.3213], ["C", "8d", 0.2464, 0.2987, 0.1226], ["H", "8d", 0.1049, 0.1444, 0.602], ["H", "8d", 0.1184, 0.3367, 0.8434], ["H", "8d", 0.1199, 0.2276, 0.4266], ["H", "8d", 0.1324, 0.4214, 0.0206], ["O", "4c", 0.25, 0.25, 0.7941], ["Br", "8d", 0.2213, 0.0433, 0.4631]], "relaxed_in": "r²SCAN+rVV10", "before_relaxation": {"source": "a measured one from the Crystallography Open Database", "space_group": "Ccc2", "cell": {"a": 7.224, "b": 26.596, "c": 6.012}, "sites": [["C", "4c", 0.25, 0.25, 0], ["C", "8d", 0.1648, 0.1484, 0.4318], ["C", "8d", 0.1751, 0.1955, 0.3329], ["C", "8d", 0.1774, 0.3413, 0.0112], ["C", "8d", 0.1842, 0.3884, 0.1094], ["C", "8d", 0.2362, 0.1067, 0.3193], ["C", "8d", 0.2474, 0.2987, 0.1217], ["H", "8d", 0.12, 0.1439, 0.5789], ["H", "8d", 0.129, 0.3385, 0.8659], ["H", "8d", 0.136, 0.2224, 0.4019], ["H", "8d", 0.14, 0.4156, 0.0479], ["O", "4c", 0.25, 0.25, 0.796], ["Br", "8d", 0.2228, 0.0433, 0.4591]]}}, "values": {"formation_energy_eV_per_atom": -0.03, "energy_above_hull_meV_per_atom": 218, "cohesive_energy_eV_per_atom": 5.23, "band_gap_eV": 2.99, "gap_is_direct": false, "least_direct_gap_eV": 3.05, "density_g_per_cm3": 2.03, "volume_Å3_per_atom": 11.6, "magnetic_order": "none", "covalent_groups_of_non_metals_per_formula_unit": {"C13H8Br2O": 1}, "dimensions_of_bonding": 0, "is_polar": true, "nearest_neighbours_Å": {"C–H": 1.08, "C–O": 1.23, "C–C": 1.39, "C–Br": 1.89}, "neighbours": {"C1": "1 O at 1.23 Å and 2 C at 1.49 Å", "C2, C3, C4 and C5": "1 H at 1.08 Å and 2 C at 1.39 to 1.40 Å (C–C–C 119 to 121°)", "C6": "2 C at 1.39 Å (122° apart) and 1 Br at 1.89 Å", "C7": "3 C (2 at 1.40 and 1 at 1.49 Å)", "H1, H2, H3 and H4": "1 C at 1.08 Å", "O": "1 C at 1.23 Å", "Br": "1 C at 1.89 Å"}, "lowest_mixture_of_other_formulas": [{"formula": "C", "share_of_atoms": 0.5}, {"formula": "CH4", "space_group": "I-43m", "share_of_atoms": 0.208, "formation_energy_eV_per_atom": -0.258, "structure_is_from": "the Materials Project"}, {"formula": "(H3O)Br", "space_group": "R3m", "share_of_atoms": 0.208, "formation_energy_eV_per_atom": -0.827, "structure_is_from": "the Materials Project"}, {"formula": "HBr", "space_group": "Cmc2_1", "share_of_atoms": 0.083, "formation_energy_eV_per_atom": -0.264, "structure_is_from": "the Materials Project"}], "energy_above_that_mixture_meV_per_atom": 218}, "measured": ["Measured at 103 K: a = 7.224 Å, b = 26.596 Å and c = 6.012 Å (Acta Crystallographica C, 2000; COD 2010683). The relaxed volume is 3.5% smaller. In the measured cell, the relaxed fractional coordinates put every atom but H within 0.03 Å of its measured place, and every H within 0.24 Å. A measured place of H is often rough, above all where it was found with X-rays, which hardly see H and put it too near the atom that it is bonded to.", "Measured: volume 12.47 Å³/atom (293 K, diffraction).", "Measured: volume 12.03 Å³/atom (103 K, diffraction)."], "notes_on_the_results": {"notes": ["DFT reaches this structure both by itself and after a learned potential has taken the relaxation's first steps. No distortion of lower symmetry was looked for, except any that an order of spins or orbitals brings, so the crystal may be unstable against one.", "The strongest bonds, judged by their lengths, form separate C₁₃H₈OBr₂ groups, and the shortest contact between those is H–O at 2.45 Å. Between atoms other than H it is C–O at 3.13 Å.", "No moments survive from a start with parallel spins.", "The band gap is indirect, from Γ to the zone-boundary point k = (0, 1, 0). At their nearest, the two edges' k-points lie 0.24 Å⁻¹ apart. The least direct gap lies at a point near k = (0, 0.33, 0). Here k is in the reciprocal axes of the conventional cell."]}, "run_times": {"relaxation_and_ground_state": ["The learned potential PET-MAD, first guess at the structure, which DFT may not use (48 atoms): 32 s on 4 vCPUs (AMD EPYC).", "r²SCAN+rVV10 single point, 2 runs (48 atoms, spin-polarised): 14 s (18 k-points) and 14 s (24 k-points) on 16 vCPUs (AMD EPYC).", "r²SCAN+rVV10 relaxation, 5 runs (48 atoms): from 9 s (24 k-points, 2 steps) to 23 s (80 k-points, 2 steps) on 16 vCPUs (AMD EPYC), summing to 85 s.", "r²SCAN+rVV10 single point with band energies, 2 runs (48 atoms, 24 k-points): 7 s (bands at 8 k-points) and 24 s (bands at 28 k-points) on 16 vCPUs (AMD EPYC).", "Together these used 41 vCPU-minutes."]}}